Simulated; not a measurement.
{"formula": "Al2SbAs", "space_group": "I-42d", "property": "point defect", "of": {"defect": "interstitial Sb"}, "method": {"name": "HSE06 supercell at one k-point, with the atoms held where r²SCAN+rVV10 left them after a search in PBEsol, and corrected for its size", "program": "VASP 6.6.1, with our DFT code for the band gap and the permittivities, and pydefect 0.10.1 for the correction", "known_error": "This sort of defect wasn't checked systematically, but donors' levels deeper than 0.1 eV were 0.3 eV from measured ones on average, and anion vacancies' 0.5 eV."}, "notes": ["Charges from +3 to −3 were calculated, in a supercell of 48 atoms whose images lie 11.1 Å apart. There, at one mean-value k-point, away from Γ, VASP relaxed 34 defect structures with PBEsol, and then, with r²SCAN+rVV10, the best at each charge that the defect held. A relaxation stops, often at its first step in the second functional, once it is predicted to gain under 4 meV more in the first or 8 meV in the second, and that gain is counted. One that runs out of steps may have up to 50 meV left. The size correction (after Kumagai and Oba) uses a static permittivity of 11.0 to 11.1 by axis.", "Only its likeliest places were calculated, so a lower one may have been missed. Only the nearest neighbours are listed, so longer bonds may be left out.", "The remaining notes are on the crystal's structure and ground state.", "The gap in r²SCAN+rVV10 is typically 20 to 30% too narrow, by our tests.", "With spin–orbit coupling a gap in r²SCAN+rVV10 is usually too narrow, so it needn't be nearer the real one than the gap without."], "caution": "Some of these results are doubtful; see the notes after them.", "structure": {"cell": {"a": 5.914, "c": 11.784}, "sites": [["Al", "8d", 0.2763, 0.25, 0.125], ["Sb", "4a", 0, 0, 0], ["As", "4b", 0, 0, 0.5]], "relaxed_in": "r²SCAN+rVV10", "starting_structure": "a calculated one from the Alexandria database"}, "values": {"host_band_gap_eV": 1.83, "stable_charges": [3, 1, -1], "further_charges_may_be_stable": true, "transition_levels": [{"charges": "+3/+1", "above_valence_band_eV": 0.24, "below_conduction_band_eV": 1.59}, {"charges": "+1/-1", "above_valence_band_eV": 0.99, "below_conduction_band_eV": 0.84}]}, "ground_state": {"method": "r²SCAN+rVV10", "program": "our DFT code", "energy_above_hull_meV_per_atom": 18, "magnetic_order": "none"}, "notes_on_the_results": {"notes": ["VASP then ran HSE06 on five of the defect's structures and on the perfect cell, with the atoms held. Those are the states that were stable in r²SCAN or might become so, and the hybrid hasn't tested any other charge. The valence-band top is the perfect cell's highest level, moved by r²SCAN's step from its k-point to the true top, and the gap of 1.8 eV is HSE06's by our DFT code. These values leave out spin–orbit coupling, which narrows the ground state's gap by 0.14 eV.", "As the Fermi level rises through the gap, the defect's charge goes from +3 to +1, then −1. (+3/+1) lies 0.24 eV above the valence-band top and 1.59 eV below the conduction-band bottom. It takes more than one electron at once, but there the charge +2 lies 0.02 eV higher, so near that a negative U isn't shown. (+1/−1) lies 0.99 eV above the valence-band top and 0.84 eV below the conduction-band bottom. It takes more than one electron at once, but there the charge 0 lies 0.05 eV higher, so near that a negative U isn't shown.", "Counting from the valence-band top, the study from r²SCAN+rVV10's energies, in the same gap, has (+3/+1) at 0.26 eV; (+1/−1) at 0.95 eV.", "At a charge of −1, it has 3 Al at 2.53 to 2.83 Å and 1 Sb at 2.80 Å, and one Sb atom has moved 1.4 Å away from it. At a charge of +1, it has 2 Al at 2.52 to 2.92 Å and 2 Sb at 2.73 to 2.89 Å, and one Al atom has moved 1.0 Å away from it. At a charge of +3, it has 4 Al at 2.79 to 2.85 Å, 3 As at 2.95 to 3.08 Å and 3 Sb at 2.98 to 3.05 Å.", "That near the valence-band top, and at so high a charge, (+3/+1) may not lie in the gap at all, given the error of the correction for the cell's size. The search stops at a charge of +3, though the defect has more electrons to lose. So a level may be missing where the Fermi level is low."]}, "run_times": {"this_property": ["Our DFT code, r²SCAN single point, 2 runs (8 atoms): 6 s (75 k-points) and 6 s (200 k-points) on 4 vCPUs.", "Our DFT code, r²SCAN single point with band energies, 3 runs (8 atoms): from 7 s (75 k-points, bands at 49 k-points) to 8 s (5×5×5 k-mesh, bands at 4 k-points) on 4 vCPUs, summing to 22 s.", "Our DFT code, HSE06 single point with band energies (8 atoms, 75 k-points, bands at 2 k-points): 37 s on 16 vCPUs (AMD EPYC).", "Our DFT code, r²SCAN DFPT Γ-point phonons, permittivity and Born charges with their ground state (8 atoms, 75 k-points, 7×7×7 k-mesh for the density and further k-points of its own for the field's response): 34 s on 16 vCPUs (AMD EPYC).", "pydefect, finite-size charge corrections, 42 runs: 2 to 4 s each on 4 vCPUs (AMD EPYC), summing to 1.9 min.", "Its runs, timed or not, include those on the perfect crystal, and the semilocal search for the defect's structures."]}}